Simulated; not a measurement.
{"formula": "LuScO3", "space_group": "P6_3cm", "property": "relaxed structure and formation energy", "method": {"name": "r²SCAN", "program": "dft", "known_error": "On oxides and halides in our tests, it missed measured formation enthalpies by 0.07 eV per atom and volumes by 1% on average. Its competing phases and elements may have used one too. Put on one zero, their energies agreed within 0.13 meV per atom in nine of ten, but about one magnetic run in fifty ended in another state."}, "notes": ["A learned potential took the relaxation's first steps, and DFT finished it. No distortion of lower symmetry was looked for, except any that an order of spins or orbitals brings, so the crystal may be unstable against one.", "The hull is built from a list of measured and predicted phases of these elements, in the same method. Most of those were relaxed by a learned potential and then loosely by DFT, which in a few left the potential's cell as it was.", "In our tests the cohesive energies of 22 transition metals missed by 0.4 eV per atom on average, and a compound carries its elements' errors in proportion.", "A label such as Lu1 counts that element's sites, in the structure's order.", "The formation energy is relative to hcp Lu (ferromagnetic in r²SCAN, unlike the real metal; the moments lower that metal by about 25 meV per Lu atom), hcp Sc (ferromagnetic in r²SCAN, unlike the real metal; the moments lower that metal by about 40 meV per Sc atom) and O₂ molecules.", "The relaxed crystal is itself among the listed phases, one from the Materials Project.", "The gap in r²SCAN is typically 20 to 30% too narrow, by our tests."], "values": {"formation_energy_eV_per_atom": -3.815, "energy_above_hull_meV_per_atom": 45, "cohesive_energy_eV_per_atom": 7.19, "band_gap_eV": 3.37, "gap_is_direct": true, "least_direct_gap_eV": 3.37, "density_g_per_cm3": 6.89, "volume_Å3_per_atom": 12.91, "magnetic_order": "none", "dimensions_of_bonding": 3, "is_polar": true, "nearest_neighbours_Å": {"Sc–O": 2.03, "Lu–O": 2.24}, "neighbours": {"Lu1 and Lu2": "7 O at 2.24 to 2.55 Å", "Sc": "5 O (1 at 2.03, 3 at 2.05 and 1 at 2.06 Å) [ScO₅ trigonal bipyramid]", "O1 and O2": "3 Sc at 2.05 to 2.06 Å and 1 Lu at 2.40 to 2.55 Å", "O3 and O4": "1 Sc at 2.03 to 2.05 Å and 3 Lu at 2.24 to 2.32 Å"}, "shortest_distances_of_other_pairs_Å": {"Lu–Sc": 3.41, "Sc–Sc": 3.51, "Lu–Lu": 3.51}, "lowest_mixture_of_other_formulas": [{"formula": "Lu3ScO6", "space_group": "R-3", "share_of_atoms": 0.667, "formation_energy_eV_per_atom": -3.86, "structure_is_by_analogy": true}, {"formula": "Sc2O3", "space_group": "Ia-3", "share_of_atoms": 0.333, "formation_energy_eV_per_atom": -3.857, "structure_is_from": "the Materials Project"}], "energy_above_that_mixture_meV_per_atom": 45}, "structure": {"cell": {"a": 6.082, "c": 12.086}, "sites": [["Lu", "2a", 0, 0, 0], ["Lu", "4b", "1/3", "2/3", 0.0393], ["Sc", "6c", 0.3336, 0, 0.2729], ["O", "2a", 0, 0, 0.3013], ["O", "4b", "1/3", "2/3", 0.2504], ["O", "6c", 0.3055, 0, 0.1037], ["O", "6c", 0.3623, 0, 0.4405]], "relaxed_in": "r²SCAN", "before_relaxation": {"source": "a calculated one from the Materials Project", "space_group": "P6_3cm", "cell": {"a": 6.109, "c": 12.114}, "sites": [["Lu", "2a", 0, 0, 0], ["Lu", "4b", "1/3", "2/3", 0.0382], ["Sc", "6c", 0.3334, 0, 0.2721], ["O", "2a", 0, 0, 0.3009], ["O", "4b", "1/3", "2/3", 0.2491], ["O", "6c", 0.3063, 0, 0.1018], ["O", "6c", 0.3613, 0, 0.4407]]}}, "notes_on_the_results": {"notes": ["Through its 7 O, each Lu shares edges with 6 Lu and 3 Sc, and corners with 3 Sc. Through its 5 O, Sc shares edges with 3 Lu, and corners with 3 Lu and 6 Sc (Sc–O–Sc 117 to 118°).", "Another structure of this formula, one from the Materials Project in space group Pnma, lies 2 meV per atom below the crystal, which counts as a tie, and its volume is about 8% smaller.", "No moments survive from a start with parallel spins.", "The band gap is direct, at Γ."]}, "run_times": {"relaxation_and_ground_state": ["The learned potential PET-MAD, first guess at the structure, which DFT may not use (30 atoms): 12 s on 4 vCPUs (Intel Xeon).", "r²SCAN single point, 2 runs (30 atoms): 25 s (32 k-points, spin-polarised) and 44 s (108 k-points) on 4 vCPUs.", "r²SCAN relaxation (30 atoms, 32 k-points, 6 steps): 43 s on 4 vCPUs (Intel Xeon 6975P-C).", "r²SCAN single point with band energies, 2 runs (30 atoms, 32 k-points): 18 s (bands at 3 k-points) and 89 s (bands at 39 k-points) on 4 vCPUs.", "Together these used 15 vCPU-minutes."]}}